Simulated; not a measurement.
{"formula": "Ba5Pb3", "space_group": "I4/mcm", "property": "plasma frequency and Fermi velocity", "method": {"name": "r²SCAN", "program": "The DFT code and BoltzTraP2 26.3.1", "known_error": "In our tests on 28 metals, its plasma frequencies missed the measured ones by 13% in the median and were mostly too high, most of all in the magnets Fe and FeSn, at 1.7 and 2.6 times the measured."}, "notes": ["BoltzTraP2 interpolated the bands from 84 irreducible k-points. The sums over the Fermi surface are at 300 K, without spin–orbit coupling. The plasma frequency is Drude's, unscreened. All electrons are taken to have one mean free path λ, which isn't calculated. Correlations that make electrons heavier are left out."], "caution": "Some of these results are doubtful; see the notes after them.", "structure": {"cell": {"a": 9.151, "c": 17.33}, "sites": [["Ba", "4c", 0, 0, 0], ["Ba", "16l", 0.1785, 0.6785, 0.1414], ["Pb", "4a", 0, 0, 0.25], ["Pb", "8h", 0.3811, 0.8811, 0]], "relaxed_in": "r²SCAN", "starting_structure": "a calculated one from the Materials Project"}, "values": {"plasma_frequency_eV": 0.91, "rms_fermi_velocity_1e5_m_per_s": 2.65, "resistivity_times_mean_free_path_1e-16_ohm_m2": 167, "lowest_plasma_frequency_eV": 0.68, "highest_plasma_frequency_eV": 1.0, "resistivity_times_mean_free_path_along_best_axis_1e-16_ohm_m2": 137, "resistivity_times_mean_free_path_along_worst_axis_1e-16_ohm_m2": 302}, "ground_state": {"method": "r²SCAN", "program": "dft", "energy_above_hull_meV_per_atom": 20, "magnetic_order": "none"}, "notes_on_the_results": {"notes": ["The plasma frequency is 1.00 eV in the ab plane and 0.68 along c, with a root mean square of 0.91. On their own k-mesh, these sums have 0.20 states per eV and atom at the Fermi level.", "The resistivity times λ is 137 × 10⁻¹⁶ Ω m² in the ab plane and 302 along c, with a harmonic mean of 167.", "In this method it has few carriers, whose number rests on a slight overlap of the bands, so these figures are only rough.", "The remaining notes are on the crystal's structure and ground state.", "Only estimates put some other structures of this formula higher, so one may still be lower. They rest partly on a stored DFT result in the DFT code's r²SCAN+rVV10, shifted by a fit to the scale of the DFT code's r²SCAN, and partly on a structure that a learned potential relaxed, and DFT didn't.", "Spin–orbit coupling takes the ground state's density of states at the Fermi level from 0.21 to 0.33 per eV per atom."]}, "run_times": {"this_property": ["r²SCAN single point with band energies, 5 runs (16 atoms, 75 k-points): from 15 s (bands at 38 k-points) to 54 s (bands at 320 k-points) on 16 vCPUs (AMD EPYC), summing to 2.8 min.", "BoltzTraP2, band interpolation and Boltzmann transport, 3 runs (16 atoms): from 2 s (6 bands, 18 irreducible k-points) to 2 s (7 bands, 84 irreducible k-points) on 4 vCPUs (AMD EPYC), summing to 6 s.", "Together these used 44 vCPU-minutes."]}}